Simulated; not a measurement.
{"formula": "ScTiO3", "space_group": "R-3", "property": "band gap and magnetic moments under pressure", "method": {"name": "r²SCAN+U (U = 1.4 eV on Ti), from cells of slightly less and more volume with the shape and atoms relaxed, at 0 K", "program": "dft", "known_error": "In our tests of r²SCAN on nine mostly stiff crystals without moments, the gap's dE/d ln V was on average 1.0 eV from the measured one and its dE/dP 7 meV per GPa, though a soft crystal's error per GPa can be many times that, and those tests say nothing of a magnet's slopes."}, "notes": ["The remaining notes are on the crystal's structure and ground state.", "r²SCAN+U can choose the wrong magnetic order, or give one to a crystal that really has none.", "A U can give moments to a compound with one d electron that really has none, as it does the metal SrVO₃, and VO₂, whose ions really pair."], "structure": {"cell": {"a": 5.281, "c": 13.923}, "sites": [["Sc", "6c", 0, 0, 0.1443], ["Ti", "6c", 0, 0, 0.3501], ["O", "18f", 0.005, 0.3061, 0.2522]], "relaxed_in": "r²SCAN+U (U = 1.4 eV on Ti)", "starting_structure": "a calculated one from the Alexandria database"}, "values": {"gap_slope_with_pressure_meV_per_GPa": -7.8, "gap_slope_with_log_volume_eV": 1.52, "least_direct_gap_slope_with_log_volume_eV": 1.1, "log_moment_slope_with_log_volume": 0.27, "hydrostatic_bulk_modulus_GPa": 196}, "ground_state": {"method": "r²SCAN+U", "program": "dft", "energy_above_hull_meV_per_atom": 33, "band_gap_eV": 1.42, "magnetic_order": "antiferromagnetic"}, "notes_on_the_results": {"notes": ["With 2% less and more volume (steps of 0.02 in ln V), and the shape and atoms relaxed, in the same magnetic order, the pressure changes by +4.07 and −3.76 GPa, which is a bulk modulus of 196 GPa. Each 1% of volume changes a by 0.28% and c by 0.44%.", "The r²SCAN+U gap changes by −32 meV when squeezed and by +29 meV when stretched, so dE/d ln V is 1.52 eV and dE/dP is −7.8 meV per GPa.", "The least direct gap changes by −23 meV when squeezed and by +21 meV when stretched, so its dE/d ln V is 1.10 eV and its dE/dP is −5.6 meV per GPa.", "The integral of the spin density's size, which is 0.20 μB per atom, changes by −0.55% when squeezed and by +0.54% when stretched, so d ln m/d ln V is 0.27."]}, "run_times": {"this_property": ["r²SCAN+U relaxation in a fixed cell, 5 runs (20 atoms, 196 k-points, spin-polarised): from 14 s (1 step) to 21 s (4 steps) on 16 vCPUs (AMD EPYC), summing to 90 s.", "r²SCAN+U single point with band energies, 3 runs (20 atoms, 196 k-points, bands at 27 k-points, spin-polarised): 11 to 13 s each on 16 vCPUs (AMD EPYC), summing to 36 s.", "Together these used 34 vCPU-minutes."]}}